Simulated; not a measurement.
{"formula": "YMnGe", "space_group": "Pnma", "property": "surface energy and work function", "of": {"face": "(1 0 0)", "termination": "Y, with Mn at 0.82 Å beneath it as cut"}, "method": {"name": "r²SCAN on a slab", "program": "dft", "known_error": "In our r²SCAN tests on four faces of Fe and Ni, work functions were 0.25 to 1.0 eV too low, and Fe's mean surface energy matched measurement; other magnets' are untested."}, "notes": ["The slab was started in the crystal's magnetic order, and no other was tried at the face.", "The surface stress is rough: in our test on one face of a metal, it went from 0.8 to 1.9 N/m with the mesh and the thickness.", "The moments are sizes, for each element's outermost atoms, however deep those lie. Each is within a sphere whose radius is about 0.4 of its atom's shortest bond, so a change in that bond at the face changes the value by that alone.", "The slab is bare and stoichiometric. A learned potential (PET-OMat) chose its cut and starting positions, from which r²SCAN relaxed it. A reconstruction may have been missed, and no other thickness was tried.", "The remaining notes are on the crystal's structure and ground state.", "A real form can lie above another if it is made at high pressure or temperature. DFT can also misrank two forms, as r²SCAN puts rutile above anatase, and hcp Co above bcc.", "A non-collinear magnetic order, of which none was calculated, may be lower.", "r²SCAN can give a metal moments that are too large, or that the real one lacks, and can choose the wrong order.", "r²SCAN's large moments on Mn made several metals' volumes over 5% too large in our tests."], "caution": "The crystal's structure or ground state is in some doubt; see the notes after the results.", "structure": {"cell": {"a": 7.102, "b": 4.136, "c": 8.177}, "sites": [["Y", "4c", 0.0235, 0.25, 0.1753], ["Mn", "4c", 0.1389, 0.25, 0.5582], ["Ge", "4c", 0.2742, 0.25, 0.8797]], "relaxed_in": "r²SCAN", "starting_structure": "a measured one from the Crystallography Open Database", "slab": {"atoms": 48, "thickness_A": 14.2, "surface_cell": {"a": 4.14, "b": 16.35, "gamma": 90.0}}}, "values": {"surface_energy_J_per_m2": 1.53, "work_function_eV": 2.66, "tensile_surface_stress_averaged_over_directions_N_per_m": 1.1, "outer_atoms_move_out_from_slab_middle_A": {"Y": -0.16}, "moment_within_spheres_of_topmost_atoms_μB": {"Mn": 4.05}, "their_moment_within_spheres_in_the_crystal_μB": {"Mn": 3.82}}, "ground_state": {"method": "r²SCAN", "program": "dft", "energy_above_hull_meV_per_atom": 12, "magnetic_order": "antiferromagnetic"}, "notes_on_the_results": {"notes": ["The cut breaks 17.7 Y–Mn (3.21 to 3.35 Å), 11.8 Y–Ge (3.00 Å), 5.9 Mn–Ge (2.64 Å), 5.9 Mn–Mn (3.03 Å) and 5.9 Y–Y (3.57 Å) bonds per nm², for the two new faces together.", "The remaining notes are on the crystal's structure and ground state.", "The crystal lies 12 meV per atom above another structure of this formula, one built by analogy with a form of YMnSi, in space group P4/nmm.", "In its magnetic order, a distortion strains the crystal by up to 0.3% and shifts atoms by up to 0.01 Å, which is averaged out in the structure that is given."]}, "run_times": {"this_property": ["The learned potential PET-OMat, first guess at the structure, which DFT may not use (24 atoms): 9 s on 4 vCPUs (AMD EPYC).", "The learned potential PET-OMat, screening and relaxations of candidate slabs, 3 runs (at most 96 atoms): from 75 s (1 face) to 3.0 min (12 faces) on 16 vCPUs (AMD EPYC), summing to 5.6 min.", "r²SCAN relaxation in a fixed cell, 3 runs (spin-polarised, cell with vacuum): from 82 s (24 atoms, 36 k-points, 5 steps) to 3.4 min (48 atoms, 27 k-points, 6 steps) on 16 vCPUs (AMD EPYC), summing to 6.9 min.", "r²SCAN single point, 6 runs (spin-polarised): from 90 s (24 atoms, 448 k-points) to 4.4 min (48 atoms, 56 k-points, cell with vacuum) on 16 vCPUs (AMD EPYC), summing to 14 min.", "Together these used 7.1 vCPU-hours.", "These runs were for 3 cuts of its faces together."]}}